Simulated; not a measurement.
{"formula": "GaAl3P4", "space_group": "P-43m", "property": "a dopant's or impurity's charge states, levels and formation energy", "of": {"defect": "As on P's site"}, "series": ["Guests on P's site in GaAl3P4 (P-43m)", "As on P's site in different crystals"], "results": {"r²SCAN": {"method": {"name": "r²SCAN supercell at one k-point, searched from several starting structures in PBEsol, corrected for its size, and set against HSE06's band edges, with the energies of the states that are stable or nearly so from a larger supercell of 96 atoms", "program": "VASP 6.6.1 for the supercells and the alignment of the band edges, and our DFT code for the host's permittivities, gap in HSE06 and competing phases, with our own scripts for the search, the relaxations and the size correction", "known_error": "As it's run here, against 16 measured levels of s and p elements on a site (12 in Si or Ge), this method was 0.09 eV off on average, or 7% of the gap (34% at worst), where guessing mid-gap is 31% off. That passed our mark. It gave no value for 2 more. The tests of the method as it's run here weren't blind: the calculation, and our rules for which values count, were refined after results on those cases had been seen, though nothing was fitted to them. Formation energies were checked only for 8 interstitial 3d metals in Si, and were 0.43 eV (16%) from measured ones on average, and mostly too low.", "formation_energies": "They are VASP's, all raised by 0.01 eV, which is our DFT code's difference from it on single points at a charge of 0, each with its own elements. That is because VASP's PAW files here are lighter."}, "values": {"host_band_gap_in_HSE06_eV": 2.31, "stable_charges": [0], "transition_levels": [], "formation_energy_with_fermi_level_at_valence_band_top_eV": {"0": 0.12}, "formation_energy_with_fermi_level_in_mid_gap_eV": 0.12, "growth_for_these_energies": {"favours_the_defect": "most", "chemical_potentials_from_elements_at_0_K_eV": {"As": 0.0, "P": -0.14}, "in_equilibrium_with": ["solid GaAs from the Materials Project", "solid GaP from the Materials Project"]}}, "bader_charges": {"method": "Bader's partition of r²SCAN's density in our DFT code, on VASP's structures and spins, in units of e. They are usually much smaller than formal charges.", "by_the_cell's_charge": {"0": {"guest": -1.78, "atom_that_it_replaces": -1.89, "nearest_neighbours": [{"element": "Ga", "count": 1, "mean_charge": 0.89, "in_the_perfect_crystal": 0.93}, {"element": "Al", "count": 3, "mean_charge": 2.19, "in_the_perfect_crystal": 2.21}]}}}, "second_code": {"method": "Our DFT code repeated the stable states in r²SCAN as single points on VASP's structures and spins, with its own PAW files and its own energies of the elements. It then searched each for a lower electronic state, with the spin free and the atoms held. The structures, the band edges, any change in a larger supercell and any hydrogen-like estimate are taken from the first calculation, so those aren't checked.", "formation_energy_from_the_elements_in_mid_gap": {"VASP_eV": 0.26, "dft_eV": 0.26, "difference_as_percent": 2.3}, "search_by_charge": {"0": "It found no state more than 0.05 eV lower."}}}, "HSE06": {"method": {"name": "HSE06 supercell at one k-point, with the atoms relaxed from where r²SCAN left them after a search in PBEsol, and corrected for its size, with r²SCAN's changes of energy in a larger supercell of 96 atoms", "program": "Our DFT code, after the semilocal runs in VASP 6.6.1, with our own scripts for the search, the relaxations and the size correction", "known_error": "As it's run here, against 18 measured levels of s and p elements on a site (13 in Si or Ge), this method was 0.08 eV off on average, or 9% of the gap (36% at worst), and mostly too high, where guessing mid-gap is 32% off. That passed our mark. The tests of the method as it's run here weren't blind: the calculation, and our rules for which values count, were refined after results on those cases had been seen, though nothing was fitted to them."}, "values": {"host_band_gap_eV": 2.31, "stable_charges": [0], "transition_levels": []}}, "DD-RSH-CAM": {"method": {"name": "DD-RSH-CAM supercell at one k-point, with the atoms relaxed from where r²SCAN left them after a search in PBEsol, and corrected for its size, with r²SCAN's changes of energy in a larger supercell of 96 atoms", "program": "Our DFT code, after the semilocal runs in VASP 6.6.1, with our own scripts for the search, the relaxations and the size correction", "known_error": "As it's run here, against 16 measured levels of s and p elements on a site (13 in Si or Ge), this method was 0.10 eV off on average, or 10% of the gap (42% at worst), and mostly too high, where guessing mid-gap is 31% off. That passed our mark. It gave no value for 2 more. The tests of the method as it's run here weren't blind: the calculation, and our rules for which values count, were refined after results on those cases had been seen, though nothing was fitted to them."}, "values": {"host_band_gap_eV": 2.46, "stable_charges": [0], "transition_levels": []}}}, "agreement": "The functionals r²SCAN, HSE06 and DD-RSH-CAM agree that this defect stays neutral, with no donor or acceptor level. These results aren't independent: the hybrids start from r²SCAN's structures and spins, or from each other's, and try no other charge, and r²SCAN takes HSE06's band edges.", "formation_energy_from_the_elements_in_mid_gap": {"about": "The guest comes from its element at 0 K, and any atom that it replaces returns to its own, so no compound limits their chemical potentials. The Fermi level is in the middle of HSE06's gap, and each method has its own lowest charge there. The elements have r²SCAN's structures and magnetic orders in each method, but for weak moments and moves worth under 0.05 eV, and any change that r²SCAN found in a larger supercell is added in each. Unless it's noted otherwise, the r²SCAN and rev-vdW-DF2 values are VASP's, shifted by our DFT code's difference from it on single points in r²SCAN. The HSE06 value comes from the same code and supercells as its levels, with no dispersion forces. The rev-vdW-DF2 value comes from single points in VASP on r²SCAN's structures and spins, at each charge within 0.5 eV of the lowest in r²SCAN. HSE06's and rev-vdW-DF2's formation energies haven't been checked against measurements.", "r²SCAN": {"program": "VASP, shifted towards our DFT code", "charge": 0, "energy_eV": 0.26}, "HSE06": {"program": "our DFT code", "charge": 0, "energy_eV": 0.26, "by_charge_with_fermi_level_at_valence_band_top_eV": {"0": 0.26}}, "rev-vdW-DF2": {"program": "VASP, shifted towards our DFT code", "charge": 0, "energy_eV": 0.3}, "agreement": {"on_the_sign": "they agree", "spread_eV": 0.04, "spread_as_percent_of_the_mean_size": 15}}, "explaining_quantities": {"about": "These are for the first supercell, and the charges that came out stable, except those whose energy is only an estimate. Each functional relaxes from the last one's structure, and stops once it's predicted to gain under 8 meV more (16 in r²SCAN, after its first step), so distances may be a few hundredths of an Å off its own minimum, or still the last one's. One k-point can split bonds that should be equal, by as much as 6% for a soft centre in a narrow gap, and so a splitting of that size doesn't show a real distortion. A guest's move off its site may be false too. Orbitals are Kohn–Sham ones at the supercell's one k-point, which misses the band edges, and count from that functional's own valence-band top with no correction for the cell's charge, so they aren't transition levels. The nearest atoms needn't all be bonded.", "host_band_edges_on_r²SCAN's_structure_with_the_mean_potentials_aligned": {"r²SCAN": {"valence_band_top_eV": 0.0, "conduction_band_bottom_eV": 1.94}, "HSE06": {"valence_band_top_eV": -0.29, "conduction_band_bottom_eV": 2.02}}, "host_static_permittivity_in_r²SCAN_principal_values": [10.0, 10.0, 10.0], "r²SCAN": {"moments_and_shares": "within VASP's atomic spheres", "nearest_atoms_of_the_replaced_atom_Å": {"Al": [2.37, 2.37, 2.37], "Ga": [2.37]}, "by_charge": {"0": {"no_atom_moved_in_this_functional": true, "nearest_atoms_Å": {"Ga": [2.43], "Al": [2.43, 2.43, 2.43]}, "guest_off_its_site_Å": 0.0, "largest_move_of_a_host_atom_Å": 0.07, "the_cell's_moment_μB": 0, "highest_filled_orbital": {"eV": -0.46, "percent_on_the_guest": 8}, "lowest_empty_orbital": {"eV": 2.34, "percent_on_the_guest": 2}}}}, "HSE06": {"moments_and_shares": "Hirshfeld's and Voronoi's, in our DFT code", "nearest_atoms_of_the_replaced_atom_Å": {"Al": [2.37, 2.37, 2.37], "Ga": [2.37]}, "by_charge": {"0": {"no_atom_moved_in_this_functional": true, "nearest_atoms_Å": {"Ga": [2.43], "Al": [2.43, 2.43, 2.43]}, "guest_off_its_site_Å": 0.0, "largest_move_of_a_host_atom_Å": 0.07, "the_cell's_moment_μB": 0, "highest_filled_orbital": {"eV": -0.49, "percent_on_the_guest": 7}, "lowest_empty_orbital": {"eV": 2.74, "percent_on_the_guest": 1}}}}, "DD-RSH-CAM": {"moments_and_shares": "Hirshfeld's and Voronoi's, in our DFT code", "nearest_atoms_of_the_replaced_atom_Å": {"Al": [2.37, 2.37, 2.37], "Ga": [2.38]}, "by_charge": {"0": {"no_atom_moved_in_this_functional": true, "nearest_atoms_Å": {"Al": [2.43, 2.43, 2.43], "Ga": [2.44]}, "guest_off_its_site_Å": 0.0, "largest_move_of_a_host_atom_Å": 0.07, "the_cell's_moment_μB": 0, "highest_filled_orbital": {"eV": -0.49, "percent_on_the_guest": 7}, "lowest_empty_orbital": {"eV": 2.91, "percent_on_the_guest": 1}}}}}, "structure": {"host": {"relaxed_in": "r²SCAN", "relaxed_by": "our DFT code", "cell": {"a": 5.473}, "sites": [["Ga", "1a", 0, 0, 0], ["Al", "3c", 0, 0.5, 0.5], ["P", "4e", 0.2502, 0.2502, 0.2502]], "starting_structure": "an ordered model of a disordered alloy, made by putting other elements into a structure from the Materials Project or the Crystallography Open Database and relaxing it with the learned potential PET-OMat"}, "defect_in_r²SCAN": {"supercell_vectors_Å": [[-5.473, -5.473, 5.473], [-5.473, 5.473, 5.473], [-5.473, 0.0, -10.945]], "the_16_nearest_atoms_from_the_guest_by_charge_Å": {"0": [["Ga", -1.4, -1.4, -1.4], ["Al", -1.41, 1.4, 1.4], ["Al", 1.4, 1.4, -1.41], ["Al", 1.4, -1.41, 1.41], ["P", 0.0, 2.74, 2.75], ["P", 2.75, 2.74, 0.0], ["P", 2.74, 0.0, 2.75], ["P", 2.74, -0.01, -2.75], ["P", -2.75, -0.01, 2.74], ["P", -2.75, 2.74, 0.0], ["P", 2.74, -2.75, 0.0], ["P", 0.0, 2.75, -2.75], ["P", 0.0, -2.75, -2.75], ["P", -2.75, 0.0, -2.75], ["P", 0.0, -2.76, 2.75], ["P", -2.75, -2.75, 0.0]]}}}, "notes": {"on all the methods": ["Charges from +2 to −2 were calculated, in a supercell of 48 atoms whose images lie 9.5 Å apart. There, at one mean-value k-point, away from Γ, VASP relaxed 24 defect structures with PBEsol, and then, with r²SCAN, the best at each charge that the defect held. A relaxation stops, often at its first step in the second functional, once it is predicted to gain under 4 meV more in the first or 8 meV in the second (16 after its first step), and that gain is counted. One that runs out of steps may have up to 50 meV left. The size correction (after Kumagai and Oba) uses a static permittivity of 10.0. Of the structures in PBEsol, 4 began from random distortions, at a charge of 0. Where PBEsol left other forms near the best there, the lowest few were relaxed in r²SCAN too. Last, one in PBEsol began from the best structure of a nearby charge. That stage found no clearly lower state that is counted.", "An electron that might trap itself beside it wasn't sought.", "Only the nearest neighbours are listed, so longer bonds may be left out.", "Every value leaves out spin–orbit coupling, which in r²SCAN narrows the host's gap by 0.02 eV (1%).", "The host was relaxed with its symmetry kept. On a coarser k-mesh that both codes took, VASP's gap with the supercell's PAW files differs from our DFT code's in HSE06 by +0.003 eV (+0.1%), and in DD-RSH-CAM by +0.009 eV (+0.4%).", "DD-RSH-CAM's share of exact exchange comes from the electronic permittivity in r²SCAN, and wasn't made self-consistent. Fitted to the screening in the random-phase approximation on r²SCAN's bands, its inverse range is 1.24 Å⁻¹.", "The search can still miss a lower structure. In 91 settled defects of a random sample, twelve further random starting structures at each charge that they held lowered the least energy at some Fermi level by over 0.1 eV in 11, in r²SCAN's first supercell. The median of those falls was 0.4 eV (17% of the gap), and the largest 1.9 eV. Counting unstable charges too, 27 of 424 states fell by over 0.1 eV. This record's values include no such further random structures.", "To scale any error here, 0.1 eV is 4.3% of this crystal's gap in HSE06. The tests and other runs of ours that the methods' notes cite mostly used earlier builds of the programs."], "on r²SCAN": ["Aligned by the mean electrostatic potential, HSE06's valence-band top lies 0.29 eV below r²SCAN's, and its conduction-band bottom 0.08 eV above r²SCAN's, whose gap is 1.94 eV with the supercell's settings. Unless it is said below, a deep level stays put while those edges move, so its depth changes by that edge's shift.", "With r²SCAN, VASP also relaxed the states that are stable or nearly so in a larger supercell, of 96 atoms whose images lie 13.4 Å apart, and corrected them likewise. That changed their energies by 0.00 eV at 0. The results include those changes, while the structures are the first cell's. Any other charge takes the change of the nearest one that was repeated. Counting from the valence-band top, the first cell alone gave no level in the gap.", "The defect is neutral at every Fermi level, with no level in the gap.", "At a charge of 0, it has 1 Ga at 2.43 Å and 3 Al at 2.43 Å, where P had 1 Ga at 2.37 Å and 3 Al at 2.37 Å.", "These energies put the crystal 3 meV per atom above its competing phases of other formulas, which is within the functional's error, so it is taken as level with them, which narrows the chemical potentials' range or fixes them.", "With the Fermi level at the valence-band top, the formation energy is 1.44 eV at a charge of +2. By these runs that charge is never stable, and in a larger cell the defect may not keep it.", "The chemical potentials rest on energies at 0 K in r²SCAN, by our DFT code, of the elements, the host and any competing phases, each relaxed within its symmetry and searched for lower magnetic states in small cells. Those phases were picked from lists of known and predicted crystals by earlier calculations and learned potentials' estimates, so one may have been missed. Unmeasured cells that seem to be only the host with a little of the guest weren't counted.", "The formation energy depends only on the difference between the two chemical potentials, and other pairs may give the same."], "on HSE06": ["Our DFT code then relaxed the perfect cell and two of the defect's structures in HSE06, on the same lattice. The perfect cell's atoms hardly moved. The valence-band top and the gap of 2.31 eV are HSE06's by our DFT code for the crystal's own cell, whose atoms were relaxed likewise, but on a k-mesh and with its symmetry kept. That hardly changed the gap.", "At each structure's end our DFT code searched for a lower electronic state, with the net spin free. The atoms were held in that search, so it can miss a state that is lower only once they have moved. For the states that count it found none more than 0.03 eV lower.", "With r²SCAN, VASP also relaxed the states that are stable or nearly so in a larger supercell, of 96 atoms whose images lie 13.4 Å apart, and corrected them likewise. That changed their energies by 0.00 eV at 0. HSE06 wasn't run in that cell, and its energies at those charges are given the same changes. Any other charge takes the change of the nearest one that was repeated.", "The defect is neutral at every Fermi level, with no level found in the gap. No positive state was found to be stable in the gap. No negative state was found to be stable in the gap.", "Counting from the valence-band top, the study from r²SCAN's energies, in the same gap, has no level in the gap.", "At a charge of 0, it has 1 Ga at 2.43 Å and 3 Al at 2.43 Å, where P had 1 Ga at 2.37 Å and 3 Al at 2.37 Å.", "The defect's own relaxation in HSE06 gained 0.02 eV at +2 and 0.00 eV at 0."], "on DD-RSH-CAM": ["Our DFT code then relaxed the perfect cell and two of the defect's structures in DD-RSH-CAM, on the same lattice. The perfect cell's atoms moved by up to 0.01 Å, which gained 0.01 eV, and the defect's structures were given the same moves beforehand. The valence-band top and the gap of 2.46 eV are DD-RSH-CAM's by our DFT code for the crystal's own cell, whose atoms were relaxed likewise, but on a k-mesh and with its symmetry kept. That widened the gap by 0.01 eV. DD-RSH-CAM's share of exact exchange falls from 100% at short range to 13% at long range, which is the inverse of the crystal's electronic permittivity, and is half way between at 0.4 Å.", "At each structure's end our DFT code searched for a lower electronic state, with the net spin free. The atoms were held in that search, so it can miss a state that is lower only once they have moved. For the states that count it found none more than 0.03 eV lower.", "With r²SCAN, VASP also relaxed the states that are stable or nearly so in a larger supercell, of 96 atoms whose images lie 13.4 Å apart, and corrected them likewise. That changed their energies by 0.00 eV at 0. DD-RSH-CAM wasn't run in that cell, and its energies at those charges are given the same changes. Any other charge takes the change of the nearest one that was repeated.", "The defect is neutral at every Fermi level, with no level found in the gap. No positive state was found to be stable in the gap. No negative state was found to be stable in the gap.", "Counting from the valence-band top, the study from r²SCAN's energies, in HSE06's gap of 2.3 eV, has no level in the gap.", "At a charge of 0, it has 3 Al at 2.43 Å and 1 Ga at 2.44 Å, where P had 3 Al at 2.37 Å and 1 Ga at 2.38 Å.", "The defect's own relaxation in DD-RSH-CAM gained 0.01 eV at +2 and 0.00 eV at 0."]}, "run_times": ["HSE06 single point, with a search for lower states, in our DFT code (48 atoms): 61 s on 8 vCPUs (AMD EPYC).", "HSE06 relaxation, with a search for lower states, in our DFT code, 3 runs (48 atoms): 26 to 171 s each on 8 vCPUs (AMD EPYC, Intel Xeon).", "HSE06 band edges of the host in our DFT code (8 atoms): 6 s on 16 vCPUs (AMD EPYC).", "HSE06 relaxation of the host's own cell in our DFT code (8 atoms): 13 s on 8 vCPUs (AMD EPYC).", "HSE06 band edges of the host in our DFT code (8 atoms): 11 s on 8 vCPUs (AMD EPYC).", "DD-RSH-CAM single point, with a search for lower states, in our DFT code (48 atoms): 70 s on 8 vCPUs (AMD EPYC).", "DD-RSH-CAM relaxation, with a search for lower states, in our DFT code, 3 runs (48 atoms): 40 to 311 s each on 8 vCPUs (AMD EPYC, Intel Xeon).", "DD-RSH-CAM band edges of the host in our DFT code (8 atoms): 5 s on 16 vCPUs (AMD EPYC).", "DD-RSH-CAM relaxation of the host's own cell in our DFT code (8 atoms): 17 s on 8 vCPUs (AMD EPYC).", "DD-RSH-CAM band edges of the host in our DFT code (8 atoms): 25 s on 8 vCPUs (Intel Xeon).", "HSE06 single point of a reference in our DFT code, 2 runs (2 to 4 atoms): 9 to 28 s each on 8 vCPUs (AMD EPYC).", "r²SCAN single point, with a search for lower states, in our DFT code, 2 runs (48 atoms): 29 to 42 s each on 8 vCPUs (Intel Xeon).", "r²SCAN single point of a reference in our DFT code, 2 runs (2 to 4 atoms): 3 to 5 s each on 8 vCPUs (AMD EPYC)."]}